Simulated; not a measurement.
{"formula": "Zr3PtCu2Al3", "space_group": "P-62m", "property": "phonon-limited electrical resistivity", "method": {"name": "Harmonic phonons and their coupling to the electrons by linear response in PBEsol, with spin–orbit coupling, and then the Boltzmann equation, whose result our own script scales to the converged plasma energy", "program": "dft", "known_error": "In our tests on 16 heavy metals it gave 0.6 to 1.3 times the measured resistivities, and typically 0.85 times."}, "notes": ["The mesh of phonons stands for a supercell 12 Å wide. The electrons' smearing of 0.4 eV, with which the phonons were calculated, can hide a weak charge-density wave. For the sums over the Fermi surface, the phonons and their coupling were interpolated onto a much denser mesh.", "The resistivity that is given without an axis is the inverse of the conductivity's mean over directions, the mean free path is a mean too, and the plasma energy a root mean square.", "In our tests on 19 superconductors, which were without spin–orbit coupling, λ in PBEsol missed the value inferred from experiment by a factor of 1.4 on average.", "It's in PBEsol since we don't run r²SCAN's linear response with spin–orbit coupling."], "caution": "Some of these results are doubtful; see the notes after them.", "values": {"resistivity_300K_microohm_cm": 58, "resistivity_by_axis_300K_microohm_cm": {"a": 69, "c": 45}, "resistivity_rise_300K_percent_per_K": 0.36, "resistivity_77K_microohm_cm": 8.7, "resistivity_of_8nm_wire_along_best_of_three_axes_300K_microohm_cm": 64, "current_weighted_mean_free_path_300K_nm": 5.0, "drude_lifetime_300K_fs": 16, "electronic_thermal_conductivity_by_wiedemann_franz_300K_W_per_m_K": 13, "plasma_energy_eV": 2.3, "plasma_energy_by_axis_eV": {"a": 2.1, "c": 2.7}, "root_mean_square_fermi_speed_1e6_m_per_s": 0.27, "states_of_both_spins_at_fermi_level_per_eV_per_atom": 0.47, "electron_phonon_coupling_lambda": 0.26, "transport_electron_phonon_coupling": 0.27, "phonon_energy_below_which_half_of_the_transport_coupling_lies_meV": 18, "phonon_energy_below_which_half_of_the_resistivity_at_77K_lies_meV": 17}, "structure": {"cell": {"a": 6.594, "c": 4.047}, "sites": [["Zr", "3f", 0.421, 0, 0], ["Pt", "1a", 0, 0, 0], ["Cu", "2d", "1/3", "2/3", 0.5], ["Al", "3g", 0.7504, 0, 0.5]], "relaxed_in": "r²SCAN", "starting_structure": "a calculated one from the Open Quantum Materials Database"}, "ground_state": {"method": "r²SCAN", "program": "dft", "energy_above_hull_meV_per_atom": 0, "magnetic_order": "none"}, "notes_on_the_results": {"notes": ["The values aren't for the structure given, but for the one to which it relaxes again in PBEsol without spin–orbit coupling, where its volume is 1.8% smaller.", "In μΩ cm, the resistivity is 1207 times the transport coupling, λ_tr, over the square of the plasma energy in eV, times 0.95 for how fully 300 K excites the phonons, and times 1.01 for the rest: the current favours the states that scatter least, and the bands change within kT of the Fermi level. The rise with temperature and the value at 77 K are by Ziman's formula, which at 77 K lay 10 to 80% above the full Boltzmann equation in our tests.", "The wire is a square one along c, the best of three directions at right angles, whose walls scatter every electron diffusely. Wires in other directions may differ: in our two tests on cubic metals, they gave up to 7% more in NiAl, and about twice as much in ReO₃.", "The mean free path isn't scaled to the converged plasma energy, and its convergence with the mesh for the Fermi surface wasn't checked. With an eighth of the points on the mesh for the Fermi surface, the resistivity comes out 3% lower, and changes by up to 4% along single directions, and the wire's differs by 3%. The full mesh's density of states is within 3% of the converged one. The phonons' own mesh wasn't refined. At q = (0, 0, 0.5) and q = (0.5, 0, 0.5) in the reciprocal axes of the cell that is given, where a distortion would double the primitive cell, the phonons are merely interpolated, so an instability there could be missed."]}, "run_times": {"this_property": ["PBEsol single point, 2 runs (9 atoms): 9 s (96 k-points) and 26 s (768 k-points) on 4 vCPUs (Intel Xeon).", "PBEsol relaxation (9 atoms, 324 k-points, 5 steps): 21 s on 4 vCPUs (Intel Xeon).", "PBEsol+SOC DFPT electron–phonon coupling with its ground state, Boltzmann resistivity and Eliashberg equations (9 atoms, 324 k-points, 12-point q-mesh, 6,144-point fine k- and q-mesh): 35 min on 60 vCPUs (Intel Xeon).", "Together these used 35 vCPU-hours."]}}